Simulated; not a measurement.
{"formula": "ZrNbO4", "space_group": "I4_1md", "property": "plasma frequency and Fermi velocity", "method": {"name": "r²SCAN", "program": "The DFT code and BoltzTraP2 26.3.1", "known_error": "In our tests on 28 metals, its plasma frequencies missed the measured ones by 13% in the median and were mostly too high, most of all in the magnets Fe and FeSn, at 1.7 and 2.6 times the measured."}, "notes": ["BoltzTraP2 interpolated the bands from 876 irreducible k-points. The sums over the Fermi surface are at 300 K, without spin–orbit coupling. The plasma frequency is Drude's, unscreened. All electrons are taken to have one mean free path λ, which isn't calculated. Correlations that make electrons heavier are left out.", "These are the figures of the magnetic order that is given, and can change much with that order.", "The remaining notes are on the crystal's structure and ground state.", "Without a U, r²SCAN can turn an insulating oxide or halide with moments into a metal.", "r²SCAN can give a metal moments that are too large, or that the real one lacks, and can choose the wrong order."], "structure": {"cell": {"a": 6.839, "c": 6.364}, "sites": [["Zr", "4a", 0, 0, 0], ["Nb", "4a", 0, 0, 0.4985], ["O", "8b", 0, 0.2996, 0.5155], ["O", "8b", 0, 0.305, 0.0009]], "relaxed_in": "r²SCAN", "starting_structure": "a calculated one from the Alexandria database"}, "values": {"plasma_frequency_eV": 1.5, "rms_fermi_velocity_1e5_m_per_s": 1.7, "resistivity_times_mean_free_path_1e-16_ohm_m2": 39.7, "lowest_plasma_frequency_eV": 1.42, "highest_plasma_frequency_eV": 1.65, "resistivity_times_mean_free_path_along_best_axis_1e-16_ohm_m2": 30.1, "resistivity_times_mean_free_path_along_worst_axis_1e-16_ohm_m2": 47.2, "spin_polarisation_of_current_percent": 100}, "ground_state": {"method": "r²SCAN", "program": "dft", "energy_above_hull_meV_per_atom": 95, "magnetic_order": "ferromagnetic"}, "notes_on_the_results": {"notes": ["The plasma frequency is 1.42 eV in the ab plane and 1.65 along c, with a root mean square of 1.50.", "The resistivity times λ is 47.2 × 10⁻¹⁶ Ω m² in the ab plane and 30.1 along c, with a harmonic mean of 39.7.", "The mean plasma frequency is 1.50 eV for the majority spin and 0.00 eV for the minority spin, which add in squares. In these sums the two spins have 0.37 and 0.00 states per eV and atom. With one relaxation time, the current's spin polarisation is 100%, in favour of the majority spin.", "The remaining notes are on the crystal's structure and ground state.", "Another structure of this formula, one from the Materials Project in space group C2/c, lies 15 meV per atom below the crystal."]}, "run_times": {"this_property": ["r²SCAN single point with band energies, 7 runs (12 atoms, 576 k-points, spin-polarised): from 16 s (bands at 59 k-points) to 66 s (bands at 876 k-points) on 16 vCPUs (AMD EPYC), summing to 4.0 min.", "BoltzTraP2, band interpolation and Boltzmann transport, 4 runs (12 atoms, 7 bands): from 5 s (59 irreducible k-points) to 13 s (876 irreducible k-points) on 4 vCPUs (AMD EPYC), summing to 28 s.", "Together these used 67 vCPU-minutes."]}}